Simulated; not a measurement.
{"formula": "Sr2NdBiO6", "space_group": "P2_1/c", "property": "lattice thermal conductivity", "of": {"temperature_K": 300}, "method": {"name": "the phonons' Boltzmann equation with three-phonon, four-phonon and isotope scattering, and wave-like tunnelling between branches, on forces from r²SCAN", "program": "Our DFT code, phono3py 4.13 and FourPhonon 1.3, with our own scripts for the force constants", "known_error": "In our test of r²SCAN near 300 K on 44 crystals that are bonded in three dimensions, it lay typically 13% above single crystals' measured values and 50% above polycrystals', and one in ten was off by a factor of 2."}, "notes": ["The conductivity is a mean over directions, for the perfect lattice as it is at 0 K, whether or not that survives to this temperature.", "The force constants were fitted to the forces in 70 randomly displaced supercells, with Born charges found by perturbation theory in our DFT code with r²SCAN.", "The strongest bonds set the cubic forces' share, which says little of a loosely held atom.", "The carriers' medians are weighted by the heat that each mode carries, and that of the free path needn't be the product of the other two. These medians follow whichever modes still carry the heat, so more scattering can raise them.", "Branches are counted from the lowest at each wavevector.", "The phonons' mesh has 315 wavevectors, and a listed mode's share of the heat is that of all its equivalent wavevectors together. The modes nearest Γ also stand for the longer waves that the mesh misses, so their shares, and those of the lowest frequencies, depend on the mesh.", "Tunnelling between branches is in the conductivity, and is left out of the shares of the heat and of the medians.", "The 4f levels of Nd, which scatter phonons and hold heat in a real crystal, are left out.", "Wavevectors q are in the reciprocal axes of the conventional cell.", "The vibrations are calculated without spin–orbit coupling, which can shift them with such heavy atoms.", "Our tests of these vibrations against measurement had no crystal with a partly filled 4f shell in the core.", "The remaining notes are on the crystal's structure and ground state.", "Nd is calculated as trivalent, with its 4f electrons held in the core, so their moment and levels are left out. Its PAW file is pslibrary's, regenerated with an added f projector that was set by agreement with VASP.", "The gap in r²SCAN is usually too narrow, but the 4f levels that are left out, above all Pr's and Tb's, can really lie inside a wide gap, and make the real one narrower still.", "The ground state's values with spin–orbit coupling are our DFT code's without it, plus the changes that VASP finds in r²SCAN, since our DFT code can't add it with our PAW files that hold 4f electrons in the core."], "caution": "The crystal's structure or ground state is in some doubt; see the notes after the results.", "values": {"conductivity_W_per_m_K": 2.5, "conductivity_by_axis_W_per_m_K": {"a": 2.5, "b": 2.4, "c": 2.4}, "principal_conductivities_W_per_m_K": [2.3, 2.4, 2.7], "isotopically_pure_conductivity_W_per_m_K": 2.5, "conductivity_in_100_nm_grains_W_per_m_K": 1.9, "conductivity_by_axis_within_one_100_nm_grain_W_per_m_K": {"a": 1.9, "b": 1.9, "c": 1.8}, "frequency_below_which_heat_is_carried_in_100_nm_grains_cm-1": {"50%": 59, "90%": 221}, "percent_of_heat_by_the_lowest_three_branches_in_100_nm_grains": 59, "lattice_thermal_diffusivity_mm2_per_s": 1.1, "isochoric_heat_capacity_MJ_per_m3_K": 2.24, "heat_carriers": {"median_free_path_nm": 30, "median_speed_km_per_s": 2.7, "median_lifetime_ps": 8.1, "percent_of_heat_capacity_that_carries_half_the_heat": 0.41}, "frequency_below_which_heat_is_carried_cm-1": {"50%": 48, "90%": 162}, "percent_of_heat_by_frequency_cm-1": {"0 to 50": 52, "50 to 100": 27, "100 to 150": 10, "150 to 200": 3, "200 to 250": 1, "250 to 300": 1, "300 to 350": 2, "over 350": 4}, "percent_of_heat_by_branch": {"1": 22, "2": 21, "3": 27, "4": 3, "5": 1, "6": 1, "7 to 60": 24}, "modes_that_carry_the_most_heat": [{"branch": 3, "at": "q = (1/9, 0, 0)", "equivalent_wavevectors": 2, "frequency_cm-1": 39, "speed_km_per_s": 5.0, "lifetime_ps": 25, "percent_of_heat": 4.4}, {"branch": 3, "at": "q = (0, 0, 1/5)", "equivalent_wavevectors": 2, "frequency_cm-1": 44, "speed_km_per_s": 5.4, "lifetime_ps": 20, "percent_of_heat": 4.3}, {"branch": 3, "at": "q = (0, 1/7, 0)", "equivalent_wavevectors": 2, "frequency_cm-1": 43, "speed_km_per_s": 5.3, "lifetime_ps": 15, "percent_of_heat": 3.6}, {"branch": 3, "at": "q = (1/9, 1/7, −1/5)", "equivalent_wavevectors": 4, "frequency_cm-1": 57, "speed_km_per_s": 5.0, "lifetime_ps": 10.0, "percent_of_heat": 3.3}, {"branch": 3, "at": "q = (1/9, 0, −1/5)", "equivalent_wavevectors": 2, "frequency_cm-1": 38, "speed_km_per_s": 5.2, "lifetime_ps": 17, "percent_of_heat": 3.1}, {"branch": 3, "at": "q = (0, 1/7, 1/5)", "equivalent_wavevectors": 4, "frequency_cm-1": 59, "speed_km_per_s": 5.1, "lifetime_ps": 8.1, "percent_of_heat": 2.8}, {"branch": 3, "at": "q = (1/9, 1/7, 0)", "equivalent_wavevectors": 4, "frequency_cm-1": 61, "speed_km_per_s": 5.2, "lifetime_ps": 6.9, "percent_of_heat": 2.4}, {"branch": 1, "at": "q = (1/9, 0, 0)", "equivalent_wavevectors": 2, "frequency_cm-1": 22, "speed_km_per_s": 2.9, "lifetime_ps": 38, "percent_of_heat": 2.3}], "heat_capacity_weighted_anharmonic_linewidth_percent_of_frequency": 3.7, "cubic_forces_at_classical_thermal_displacements_percent_of_harmonic": 17, "four_phonon_percent_of_heat_carrying_phonons_scattering": 14, "tunnelling_percent_of_conductivity": 18}, "structure": {"cell": {"a": 5.962, "b": 6.133, "c": 10.38, "beta": 124.77}, "sites": [["Sr", "4e", 0.263, 0.048, 0.7495], ["Nd", "2a", 0, 0, 0], ["Bi", "2d", 0.5, 0, 0.5], ["O", "4e", 0.1618, 0.0416, 0.2649], ["O", "4e", 0.2677, 0.6911, 0.0518], ["O", "4e", 0.3722, 0.217, 0.0583]], "relaxed_in": "r²SCAN", "starting_structure": "a measured one from the Crystallography Open Database"}, "ground_state": {"method": "r²SCAN", "program": "our DFT code", "energy_above_hull_meV_per_atom": 0, "magnetic_order_without_4f_moments": "none"}, "notes_on_the_results": {"notes": ["The direction of the lowest principal value lies 17° from c.", "The conductivity would be 15% higher without four-phonon scattering, and unchanged in the relaxation-time approximation.", "Our own correction for the longest sound waves, which phono3py's mesh samples poorly, gives 16% of the conductivity.", "The grains' walls are taken to scatter every phonon. The conductivity in grains includes 0.44 W/(m K) of tunnelling, which was calculated again with the walls' scattering added to the modes' widths. The values by axis within one grain include tunnelling.", "Tunnelling isn't calculated again for the mean values without four-phonon scattering and with one isotope of each element, but is held at 0.44 W/(m K).", "By the fitted force constants, the lowest optical mode at Γ is 72 cm⁻¹, with 36% of its kinetic energy on Bi, 24% on Sr, 20% on Nd and 19% on O; and the lowest mode of the waves that double the cell, at q = (0, 0, 1/2), is 48 cm⁻¹, moving the atoms mostly along a, with 28% of its kinetic energy on Sr, 28% on Bi, 27% on Nd and 17% on O. A mode can be low because its atoms are heavy, so these shares needn't show which atom is held most loosely.", "A separate calculation of its harmonic spectrum, by frozen waves, found no imaginary mode at its own wavevectors.", "The remaining notes are on the crystal's structure and ground state.", "Learned potentials relaxed some other structures of this formula and put them higher, and DFT didn't calculate them, so one may still be lower."]}, "run_times": {"this_property": ["Drawing of randomly displaced supercells: 3 s on 4 vCPUs (AMD EPYC).", "Our DFT code, r²SCAN single point, 52 runs: from 11 s (100 atoms, 2 k-points) to 30 s (100 atoms, 4 k-points) on 16 vCPUs, summing to 14 min.", "Our DFT code, r²SCAN single point, 22 runs: from 24 s (60 atoms, 4 k-points) to 30 s (80 atoms, 2 k-points) on 4 vCPUs (AMD EPYC), summing to 9.8 min.", "Our DFT code, r²SCAN DFPT permittivity and Born charges with their ground state (20 atoms, 60 k-points, 144-point k-mesh for the field's response in a reduced basis): 4.2 min on 16 vCPUs (AMD EPYC).", "phono3py and FourPhonon, phonon Boltzmann transport with three-phonon scattering and randomly sampled four-phonon processes, after a fit of force constants to given forces (20 atoms, 315 three-phonon q-points): 7.7 min on 16 vCPUs (AMD EPYC).", "Together these used 7.5 vCPU-hours."]}}